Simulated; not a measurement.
{"formula": "ScPd7Ge2", "space_group": "I4/mmm", "property": "optical response and colour of a metal", "method": {"name": "r²SCAN", "program": "dft", "known_error": "In our tests on 21 metals, its reflectance near 633 nm missed the measured one by 4 percentage points in the median, but by 19 to 28 in copper, TiN and AuAl₂, and in an earlier test by 38 in VN."}, "notes": ["The spectrum is that of independent particles, without local fields or spin–orbit coupling. The free electrons' damping isn't calculated, but taken as 0.1 eV. The transitions between bands are smeared by 0.1 eV, and their lifetimes, which would smooth peaks and dips, are left out.", "A reflectance is a flat surface's at normal incidence, and the colour is that of its mirror reflection in daylight. They and ε are means over polarisations. The film is free-standing and has that mean ε, and the sunlight is AM1.5G. The sphere is far smaller than the wavelength, and a value for a range is a mean over photon energy.", "The lowest plasmon is taken as the first energy at which ε₁ rises through zero with an ε₂ under 2, or under 5 if that zero is sharp."], "values": {"unscreened_plasma_energy_of_free_electrons_eV": 3.97, "least_unscreened_plasma_energy_over_polarisations_eV": 3.85, "polarisation_of_plasmon_and_onset": "none, as they are those of the mean ε", "lowest_plasmon_eV": null, "interband_onset_eV": null, "reflectance_percent": {"450 nm": 57, "550 nm": 58, "633 nm": 56, "650 nm": 56}, "permittivity_at_633_nm": {"ε1": 2.8, "ε2": 26}, "interband_ε2": {"0.5 eV": 61, "0.75 eV": 31, "1 eV": 18, "1.25 eV": 20, "1.5 eV": 24, "2 eV": 25, "3 eV": 13, "5 eV": 7.1}, "colour_CIELAB": {"L*": 80, "a*": -3, "b*": 1, "C*": 3}, "sunlight_absorbed_by_an_opaque_piece_percent": 43, "daylight_through_a_10_nm_film_percent": 17, "width_of_hyperbolic_range_eV": 0.0, "absorption_of_a_small_sphere_in_water_um2_per_um3": {"400 to 700 nm": 14, "700 to 1350 nm": 5.2}, "mean_interband_ε2_from_800_to_2500_nm": 28}, "structure": {"cell": {"a": 4.011, "c": 20.015}, "sites": [["Sc", "2a", 0, 0, 0], ["Pd", "2b", 0, 0, 0.5], ["Pd", "4d", 0, 0.5, 0.25], ["Pd", "8g", 0, 0.5, 0.1001], ["Ge", "4e", 0, 0, 0.3272]], "relaxed_in": "r²SCAN", "starting_structure": "a calculated one from the Alexandria database"}, "ground_state": {"method": "r²SCAN", "program": "dft", "energy_above_hull_meV_per_atom": 32, "magnetic_order": "none"}, "notes_on_the_results": {"notes": ["The free electrons' plasma energy is 3.97 eV (4.0 across c and 3.9 along c). The mean ε₁ first rises through zero at 1.04 eV, but with an ε₂ of 19 that is too damped to count as a plasmon. The mean ε has no plasmon up to 24 eV.", "Up to 8 eV, the mean ε₂ of the transitions between bands has a local peak of 27 at 1.8 eV. It is already over 1 at 0.3 eV, the lowest energy that is looked at, so no onset is given.", "At 633 nm, depending on the polarisation, it reflects 54% across c and 60% along c, a contrast of 5 points by the unrounded values.", "The absorption of a small sphere of it in water has no strong, clear peak between 0.5 and 5 eV, but rises to 73 μm² per μm³ by 5 eV. The sphere's plasmon needs ε₁ near −3.5 and a small ε₂.", "From 0.96 eV to 1.12 eV, ε₁ is negative for one polarisation and positive for another. But to count as hyperbolic it has to be larger in size than ε₂ in both, and no such range is 0.05 eV wide. Within that stretch it comes nearest at 1.00 eV, where ε is −5.4 + 21i across c and 3.7 + 15i along c."]}, "run_times": {"this_property": ["r²SCAN single point with independent-particle optics (10 atoms, 512 k-points, 173 bands, k·p interpolation between the k-points): 2.8 min on 4 vCPUs (AMD EPYC)."]}}